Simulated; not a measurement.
{"formula": "Tl3PO4", "space_group": "P6_3", "property": "spin–orbit splittings at the band edges", "method": {"name": "r²SCAN with spin–orbit coupling", "program": "dft", "known_error": "In our tests on 11 semiconductors with no atom heavier than tellurium, r²SCAN's split-off energies were typically 5% under the measured ones (in Carrier and Wei, arXiv:cond-mat/0403409), while its gaps are usually too narrow, and its spin splittings have had only one test against measurement (Sakano et al., arXiv:1205.3005)."}, "notes": ["The bands, and so the gap, were made self-consistent with spin–orbit coupling, with no atom moved.", "Coordinates of k are in the reciprocal axes of the conventional cell.", "The remaining notes are on the crystal's structure and ground state.", "The gap in r²SCAN is typically 20 to 30% too narrow, by our tests.", "With spin–orbit coupling a gap in r²SCAN is usually too narrow, so it needn't be nearer the real one than the gap without."], "values": {"r²SCAN_gap_without_the_coupling_eV": 2.97, "r²SCAN_gap_with_the_coupling_eV": 2.81, "valence_top_at": "near k = (0.29, 0.08, 0)", "conduction_bottom_at": "near k = (0.5, 0, 0.38)", "valence_spin_splitting_meV": 14, "conduction_spin_splitting_meV": 21}, "structure": {"cell": {"a": 8.527, "c": 5.088}, "sites": [["Tl", "6c", 0.0904, 0.3594, 0], ["P", "2b", "1/3", "2/3", 0.4871], ["O", "2b", "1/3", "2/3", 0.1794], ["O", "6c", 0.1383, 0.5374, 0.5829]], "relaxed_in": "r²SCAN", "starting_structure": "a calculated one from the Materials Project"}, "ground_state": {"method": "r²SCAN", "program": "dft", "energy_above_hull_meV_per_atom": 0, "magnetic_order": "none"}, "notes_on_the_results": {"notes": ["Without the coupling, neither edge is a threefold level that lies clear of the other bands, so no split-off energy is given.", "Spins at the valence edge: the band's two branches lie 14 meV apart. The edge lies 0.155 Å⁻¹ from M, where time reversal makes them meet, and 86 meV higher than the band there. That is more than the splitting, so the edge has been moved by something else, and no linear coefficient describes it.", "Spins at the conduction edge: the band's two branches lie 21 meV apart. The edge lies 0.154 Å⁻¹ from L, where time reversal makes them meet, and 205 meV lower than the band there. That is more than the splitting, so the edge has been moved by something else, and no linear coefficient describes it."]}, "run_times": {"this_property": ["r²SCAN+SOC single point with band energies (16 atoms, 45 k-points, with a search for the band edges over many further k-points): 37 s on 16 vCPUs (AMD EPYC)."]}}